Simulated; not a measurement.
{"formula": "SrHfS3", "space_group": "C2/m", "property": "orbital make-up of the electronic states", "method": {"name": "r²SCAN+rVV10, with Löwdin's projections of the states", "program": "our DFT code", "known_error": "In our tests on 61 crystals, our DFT code and VASP agreed within 0.05 eV on a centre and 1 point on a share nine times in ten, but another choice of orbitals often changes a share by 10 to 60% of itself, and typically moves a centre by 0.1 eV, or by 0.3 for an early metal's d and 0.7 for a metal's p."}, "notes": ["Our DFT code projects the states on free atoms' orbitals, made orthogonal by Löwdin's method, and our own script averages over energy, so counts and shares are approximate.", "A shell's centre is the mean energy of the middle 80% of its filled states, over all its element's atoms, and its marks are the means around their 10% and 90% points. Its count includes its share of the bonds, so a formally empty shell has one too.", "Energies are from the valence-band top, and states are counted down to −17 eV. A shell may have gaps between its marks, so its centre is a mean and needn't be a level. Weight in a distant band can pull a mark far out, and the centre too.", "The shares of the highest filled and the lowest empty state are means over any states that are degenerate with them. Those within 0.3 eV can differ, since a flatter band nearby can outweigh that state.", "The rest of the states lies in shells that aren't named, such as most elements' outer s, or in no orbital, as between the atoms. Most metals' empty p shells aren't projected on, so their neighbours' counts and shares take in part of that weight.", "The empty d shell of Sr is projected on for the shares, and not for the counts.", "The d shell of Sr is wide enough to take in part of the neighbours' states, so its weight in the filled states can be too high.", "These states are calculated without spin–orbit coupling, which would split Hf 5d.", "The remaining notes are on the crystal's structure and ground state.", "The gap in r²SCAN+rVV10 is typically 20 to 30% too narrow, by our tests."], "caution": "The crystal's structure or ground state is in some doubt; see the notes after the results.", "values": {"filled_shells": {"Hf 5d": {"electrons_per_atom": 2.6, "centre_eV": null, "lower_mark_eV": null, "upper_mark_eV": -1.4}, "S 3p": {"electrons_per_atom": 4.9, "centre_eV": -2.07, "lower_mark_eV": -3.8, "upper_mark_eV": -0.6}}, "shares_within_0.3_eV_of_the_valence_band_top_percent": {"S 3p": 92, "Sr 4d": 3, "Hf 5d": 2, "the rest": 2}, "shares_within_0.3_eV_of_the_conduction_band_bottom_percent": {"Hf 5d": 65, "Sr 4d": 13, "S 3p": 12, "the rest": 10}, "shares_of_the_highest_filled_state_percent": {"S 3p": 94, "Sr 4d": 3, "Hf 5d": 1, "the rest": 2}, "shares_of_the_lowest_empty_state_percent": {"Hf 5d": 61, "Sr 4d": 19, "S 3p": 10, "the rest": 11}}, "structure": {"cell": {"a": 13.121, "b": 3.737, "c": 10.423, "beta": 109.43}, "sites": [["Sr", "4i", 0.0477, 0, 0.3584], ["Hf", "4i", 0.2505, 0, 0.1637], ["S", "4i", 0.1413, 0, 0.9015], ["S", "4i", 0.3711, 0, 0.8057], ["S", "4i", 0.3722, 0, 0.3993]], "relaxed_in": "r²SCAN+rVV10", "starting_structure": "a calculated one from the Alexandria database"}, "ground_state": {"method": "r²SCAN+rVV10", "program": "our DFT code", "energy_above_hull_meV_per_atom": 92, "magnetic_order": "none"}, "notes_on_the_results": {"notes": ["Part of Hf 5d lies far down, among the s bands, which pull its lower mark down to −11.4 eV, and can pull its centre too, which comes out at −3.64 eV, so neither is given as a value.", "The remaining notes are on the crystal's structure and ground state.", "The crystal lies 92 meV per atom above another structure of this formula, one from OQMD in space group Pnma."]}, "run_times": {"this_property": ["Our DFT code, r²SCAN+rVV10 single point with density of states, 2 runs (10 atoms, 147 k-points, 1,536-point k-mesh for the density of states): 23 to 31 s each on 16 vCPUs (AMD EPYC).", "Of these, the runs added for the analysis of the shells (methods run: r²SCAN+rVV10) used 6.1 vCPU-minutes.", "Of these, the runs added for the analysis of the band edges (methods run: r²SCAN+rVV10) used 8.3 vCPU-minutes.", "A calculation may also rest on runs that weren't added for it."]}}